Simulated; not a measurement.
{"formula": "NaNpVCl6", "space_group": "P-31c", "property": "magnetic ground state among collinear orders", "method": {"name": "r²SCAN+U+rVV10 (U = 1 eV on V)", "program": "dft", "known_error": "On oxides and halides with a U in our tests, it told rightly whether a magnet has a net moment or is an antiferromagnet in 158 of 184, missed measured ordered moments by 0.3 μB on average, and gave an order to 10 of 11 that really have none."}, "notes": ["The moments are spins alone, and a site's is that within a sphere whose radius is about 0.4 of its atom's shortest bond.", "The values with spin–orbit coupling rest on a further run, with no atom moved and the spins started along c. All the others leave it out. A small change in an actinide's spin doesn't show that the coupling matters little.", "A partly filled 5f shell has several states in r²SCAN, and a calculation can end in one that is up to 0.1 eV per atom above the lowest, with another gap and another ranking of the magnetic orders.", "The moments on neptunium are the spins alone, without the orbital moment, which opposes the spin and is usually as large or larger. The real moments on neptunium, and their order, may be quite different, or they may vanish.", "The fillings of the 5f orbitals in these states weren't compared, so some of the difference between them may not be a coupling of the spins.", "r²SCAN puts the filled 5f levels of neptunium too high and the empty ones too low, so the real gap may be much wider than r²SCAN's, as it was by 1.5 to 2 eV in our tests of three dioxides.", "With spin–orbit coupling a gap in r²SCAN+U+rVV10 is usually too narrow, so it needn't be nearer the real one than the gap without."], "caution": "Some of these results are doubtful; see the notes after them.", "values": {"magnetic_order": "antiferromagnetic", "kind_of_order_is_decided_in_this_method": true, "net_moment_μB_per_formula_unit": 0.0, "site_moments_μB": {"Np": [3.68, -3.68], "V": [2.48, -2.48]}, "with_spin_orbit": {"sizes_of_spin_moments_μB": {"Np": 3.55, "V": 2.47}}, "without_it_on_the_same_k_points": {"sizes_of_spin_moments_μB": {"Np": 3.68, "V": 2.48}}, "list_of_orders": [{"order": "the ground state's order (spins opposed in 2/3 of the Np–V pairs at 3.83 Å and half at 6.06 Å)", "energy_meV_per_magnetic_atom": -25}, {"order": "spins opposed in 1/3 of the Np–V pairs at 3.83 Å and half at 6.06 Å", "energy_meV_per_magnetic_atom": -17.1}, {"order": "spins opposed in 1/3 of the Np–V pairs at 3.83 Å and none at 6.06 Å", "energy_meV_per_magnetic_atom": -7.6}, {"order": "spins opposed in 1/3 of the Np–V pairs at 3.83 Å and all at 6.06 Å", "energy_meV_per_magnetic_atom": -7.6}, {"order": "parallel spins", "energy_meV_per_magnetic_atom": 0}, {"order": "Np opposed to V (spins opposed in all of the Np–V pairs at 3.83 Å and all at 6.06 Å)", "energy_meV_per_magnetic_atom": 4.4}]}, "structure": {"cell": {"a": 6.662, "c": 12.017}, "sites": [["Na", "2b", 0, 0, 0], ["Np", "2c", "1/3", "2/3", 0.25], ["V", "2d", "2/3", "1/3", 0.25], ["Cl", "12i", 0.0287, 0.3622, 0.6284]], "relaxed_in": "r²SCAN+U+rVV10 (U = 1 eV on V)", "starting_structure": "a calculated one from the Alexandria database"}, "ground_state": {"method": "r²SCAN+U+rVV10", "program": "dft", "energy_above_hull_meV_per_atom": 58}, "notes_on_the_results": {"notes": ["By their coarse meshes of k-points, the list's energies can be several meV off.", "Spins are opposed in 2/3 of the Np–V pairs at 3.85 Å.", "This is the lowest state found from 14 collinear starts. The list's distances and energies, per Np or V atom, are from rougher runs with fewer k-points, on the structure relaxed from parallel spins. With the two compared states relaxed and with the full k-points, this state lies 30 meV per Np or V atom below parallel spins. The list leaves out further states, from +0.1 up.", "In its magnetic order, a distortion strains the crystal by up to 0.9% and shifts atoms by up to 0.03 Å, which is averaged out in the structure that is given.", "The ground state's band edges weren't searched for again with spin–orbit coupling, so its gap with that may be too wide."]}}